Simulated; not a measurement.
{"formula": "C4H5ClN2O4", "space_group": "P2_1/c", "property": "electric field gradients and quadrupole couplings", "method": {"name": "r²SCAN+rVV10", "program": "dft", "known_error": "In our tests on 74 crystals, 83 quadrupole couplings of various elements lay typically 10% from the measured ones, and within 25% four times in five, though small ones can be far off."}, "notes": ["The gradients are for atoms at rest. Vzz is the tensor's principal value of largest size. A coupling is the size of eQVzz/h, for the isotope's tabulated quadrupole moment Q (Stone, IAEA, INDC(NDS)-0833, 2021). A site's number counts its element's sites in the structure's order.", "Our tests had no ²H, and no ¹⁴N in a molecule. Where water or a CH₃, NH₃ or NH₄ group turns, a measured coupling is an average, and can be far smaller.", "The remaining notes are on the crystal's structure and ground state.", "In a crystal of molecules, the gap in r²SCAN+rVV10 was typically 35 to 45% narrower than by G₀W₀ in our tests."], "caution": "Some of these results are doubtful; see the notes after them.", "values": {"sites": {"C1": {"Vzz_1e21_V_per_m2": 4.43, "asymmetry": 0.12}, "C2": {"Vzz_1e21_V_per_m2": 3.64, "asymmetry": 0.73}, "C3": {"Vzz_1e21_V_per_m2": 4.11, "asymmetry": 0.24}, "C4": {"Vzz_1e21_V_per_m2": -3.76, "asymmetry": 0.94}, "H1": {"Vzz_1e21_V_per_m2": 2.75, "asymmetry": 0.03, "isotope": "2H", "quadrupole_coupling_size_MHz": 0.19, "highest_NQR_line_MHz": 0.144}, "H2": {"Vzz_1e21_V_per_m2": 2.83, "asymmetry": 0.15, "isotope": "2H", "quadrupole_coupling_size_MHz": 0.195, "highest_NQR_line_MHz": 0.154}, "H3": {"Vzz_1e21_V_per_m2": 2.73, "asymmetry": 0.04, "isotope": "2H", "quadrupole_coupling_size_MHz": 0.189, "highest_NQR_line_MHz": 0.144}, "H4": {"Vzz_1e21_V_per_m2": 2.68, "asymmetry": 0.04, "isotope": "2H", "quadrupole_coupling_size_MHz": 0.185, "highest_NQR_line_MHz": 0.141}, "H5": {"Vzz_1e21_V_per_m2": 2.66, "asymmetry": 0.05, "isotope": "2H", "quadrupole_coupling_size_MHz": 0.184, "highest_NQR_line_MHz": 0.14}, "O1": {"Vzz_1e21_V_per_m2": 19.7, "asymmetry": 0.04, "isotope": "17O", "quadrupole_coupling_size_MHz": 12.2, "highest_NQR_line_MHz": 3.65}, "O2": {"Vzz_1e21_V_per_m2": 19.4, "asymmetry": 0.0, "isotope": "17O", "quadrupole_coupling_size_MHz": 12.0, "highest_NQR_line_MHz": 3.6}, "O3": {"Vzz_1e21_V_per_m2": 19.4, "asymmetry": 0.01, "isotope": "17O", "quadrupole_coupling_size_MHz": 12.0, "highest_NQR_line_MHz": 3.6}, "O4": {"Vzz_1e21_V_per_m2": 19.6, "asymmetry": 0.02, "isotope": "17O", "quadrupole_coupling_size_MHz": 12.1, "highest_NQR_line_MHz": 3.63}, "N1": {"Vzz_1e21_V_per_m2": 3.75, "asymmetry": 0.24, "isotope": "14N", "quadrupole_coupling_size_MHz": 1.85, "highest_NQR_line_MHz": 1.5}, "N2": {"Vzz_1e21_V_per_m2": -11.3, "asymmetry": 0.16, "isotope": "14N", "quadrupole_coupling_size_MHz": 5.56, "highest_NQR_line_MHz": 4.4}, "Cl": {"Vzz_1e21_V_per_m2": 0.3, "asymmetry": 0.58, "Vzz_axis": "towards a neighbouring O", "isotope": "35Cl", "quadrupole_coupling_size_MHz": 0.584, "highest_NQR_line_MHz": 0.308}}}, "structure": {"cell": {"a": 5.11, "b": 8.505, "c": 15.074, "beta": 106.65}, "sites": [["C", "4e", 0.0149, 0.1026, 0.1261], ["C", "4e", 0.1351, 0.1862, 0.068], ["C", "4e", 0.1562, 0.6819, 0.3334], ["C", "4e", 0.194, 0.6584, 0.8522], ["H", "4e", 0.0555, -0.0219, 0.1373], ["H", "4e", 0.0917, 0.0274, 0.4212], ["H", "4e", 0.2582, 0.6254, 0.2882], ["H", "4e", 0.2688, 0.1299, 0.0333], ["H", "4e", 0.3227, 0.5827, 0.8249], ["O", "4e", 0.1703, 0.2241, 0.3596], ["O", "4e", 0.3955, 0.6259, 0.1392], ["O", "4e", 0.4305, 0.6376, 0.56], ["O", "4e", 0.4316, 0.1429, 0.7762], ["N", "4e", 0.0677, 0.5912, 0.9078], ["N", "4e", 0.0947, 0.162, 0.5507], ["Cl", "4e", 0.446, 0.2326, 0.8592]], "relaxed_in": "r²SCAN+rVV10", "starting_structure": "a measured one from the Crystallography Open Database"}, "ground_state": {"method": "r²SCAN+rVV10", "program": "dft", "energy_above_hull_meV_per_atom": 763, "magnetic_order": "none"}, "notes_on_the_results": {"notes": ["By Löwdin's projections, Cl's p orbital along the axis of Vzz holds 1.01 electrons, and the two across it 1.01 each on average. These counts move charge from anions to cations, so they compare only between sites with like neighbours, and to about 0.03 electron. In our tests an imbalance of under 0.2 electron followed the gradient poorly.", "Where the asymmetry is near 1, Vzz's sign and axis say little.", "The remaining notes are on the crystal's structure and ground state.", "Its volume ends 8% smaller than in the measured structure from which it began. The calculation leaves out thermal and zero-point expansion."]}, "run_times": {"this_property": ["r²SCAN+rVV10 single point with electric field gradients (64 atoms, 60 k-points): 37 s on 16 vCPUs (Intel Xeon).", "r²SCAN+rVV10 single point (64 atoms, 60 k-points): 42 s on 16 vCPUs (Intel Xeon).", "Together these used 21 vCPU-minutes."]}}